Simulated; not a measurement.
{"formula": "ZrTaCo2Ir2Zn2", "space_group": "P-4m2", "property": "relaxed structure and formation energy", "method": {"name": "r²SCAN", "program": "dft", "known_error": "On magnetic metals in our tests, it missed measured formation enthalpies by 0.08 eV per atom and volumes by 2% on average. Its competing phases and elements may have used any of our builds. Put on one zero, their energies agreed within 0.13 meV per atom in nine of ten, but about one magnetic run in fifty ended in another state."}, "notes": ["A learned potential took the relaxation's first steps, and DFT finished it. No distortion of lower symmetry was looked for, except any that an order of spins or orbitals brings, so the crystal may be unstable against one.", "The values with spin–orbit coupling rest on a further run, with no atom moved and the spins started along c. All the others leave it out.", "The hull is built from a list of measured and predicted phases of these elements, in the same method. Most of those were relaxed by a learned potential and then loosely by DFT, which in a few left the potential's cell as it was.", "In our tests the cohesive energies of 22 transition metals missed by 0.4 eV per atom on average, and a compound carries its elements' errors in proportion.", "The states at the Fermi level are averaged over about 0.1 eV.", "A label such as Zn1 counts that element's sites, in the structure's order.", "Our list of phases has no other structure of this formula, so none was compared.", "r²SCAN puts the magnetic metals Cr, Fe and Co too low in energy beside many of their compounds, so one that has been made can seem unstable, most of all where that element is among its competing phases. In our tests, the formation energies of CoSb, Co₂P, Zr₂Co, HfCo₂, FeGe, FeSi and Cr₃Si lay about 0.1 to 0.2 eV per atom above measured ones, but those of Pt's alloys with Cr or Fe (CrPt₃, FePt, FePt₃ and Fe₃Pt) lay about as far below.", "r²SCAN can give a metal moments that are too large, or that the real one lacks, and can choose the wrong order."], "structure": {"cell": {"a": 4.346, "c": 6.149}, "sites": [["Zr", "1a", 0, 0, 0], ["Ta", "1c", 0.5, 0.5, 0.5], ["Co", "2g", 0, 0.5, 0.2597], ["Ir", "2g", 0, 0.5, 0.7391], ["Zn", "1b", 0.5, 0.5, 0], ["Zn", "1d", 0, 0, 0.5]], "relaxed_in": "r²SCAN", "before_relaxation": {"source": "a calculated one from the Open Quantum Materials Database", "space_group": "P-4m2", "cell": {"a": 4.351, "c": 6.192}, "sites": [["Zr", "1a", 0, 0, 0], ["Ta", "1c", 0.5, 0.5, 0.5], ["Co", "2g", 0, 0.5, 0.2606], ["Ir", "2g", 0, 0.5, 0.7395], ["Zn", "1b", 0.5, 0.5, 0], ["Zn", "1d", 0, 0, 0.5]]}}, "values": {"formation_energy_eV_per_atom": -0.48, "energy_above_hull_meV_per_atom": 38, "cohesive_energy_eV_per_atom": 5.52, "band_gap_eV": 0.0, "states_at_fermi_level_per_eV_per_atom": 0.28, "unenhanced_sommerfeld_coefficient_mJ_per_K2_per_mol_of_atoms": 0.65, "density_g_per_cm3": 12.94, "volume_Å3_per_atom": 14.52, "magnetic_order": "antiferromagnetic", "kind_of_order_is_decided_in_this_method": true, "net_moment_μB_per_formula_unit": 0.0, "formation_energy_with_spin_orbit_eV_per_atom": -0.477, "band_gap_with_spin_orbit_eV": 0.0, "states_at_fermi_level_with_spin_orbit_per_eV_per_atom": 0.29, "dimensions_of_bonding": 3, "is_polar": false, "nearest_neighbours_Å": {"Ir–Zn": 2.62, "Ta–Ir": 2.62, "Co–Zn": 2.63, "Ta–Co": 2.63, "Zr–Co": 2.7}, "neighbours": {"Zr": "4 Co at 2.70 Å, 4 Ir at 2.70 Å and 6 Zn at 3.07 Å", "Ta": "4 Ir at 2.62 Å, 4 Co at 2.63 Å and 6 Zn at 3.07 Å", "Co": "2 Ta at 2.63 Å, 4 Zn (2 at 2.63 and 2 at 2.70 Å), 2 Zr at 2.70 Å and 5 Ir (1 at 2.95 and 4 at 3.07 Å)", "Ir": "2 Ta at 2.62 Å, 4 Zn (2 at 2.62 and 2 at 2.70 Å), 2 Zr at 2.70 Å and 5 Co (1 at 2.95 and 4 at 3.07 Å)", "Zn1": "4 Co at 2.70 Å, 4 Ir at 2.70 Å, 4 Zr at 3.07 Å and 2 Ta at 3.07 Å", "Zn2": "4 Ir at 2.62 Å, 4 Co at 2.63 Å, 4 Ta at 3.07 Å and 2 Zr at 3.07 Å"}, "lowest_mixture_of_other_formulas": [{"formula": "ZrIrZn", "space_group": "Cmcm", "share_of_atoms": 0.375, "formation_energy_eV_per_atom": -0.81, "structure_is_from": "Alexandria"}, {"formula": "TaCo2Zn", "space_group": "Fm-3m", "share_of_atoms": 0.25, "formation_energy_eV_per_atom": -0.216, "structure_is_from": "the Materials Project"}, {"formula": "TaIr2Zn", "space_group": "I4/mmm", "share_of_atoms": 0.25, "formation_energy_eV_per_atom": -0.64, "structure_is_from": "Alexandria"}, {"formula": "Co", "share_of_atoms": 0.125}], "energy_above_that_mixture_meV_per_atom": 38}, "notes_on_the_results": {"notes": ["The formation energy is relative to ω-Zr (lower in r²SCAN than its usual form), bcc Ta, ferromagnetic fcc Co (lower in r²SCAN than its usual form), fcc Ir and hcp Zn.", "Its electrons could fill whole bands, but these overlap the next by at least 1.67 eV."]}, "run_times": {"relaxation_and_ground_state": ["The learned potential PET-OMat, first guess at the structure, which DFT may not use (8 atoms): 12 s on 4 vCPUs (AMD EPYC).", "r²SCAN single point, 9 runs: from 11 s (8 atoms, 256 k-points, light settings) to 49 s (8 atoms, 720 k-points, spin-polarised) on 4 vCPUs (AMD EPYC), summing to 4.3 min.", "r²SCAN single point, 4 runs (spin-polarised): from 18 s (8 atoms, 720 k-points) to 68 s (32 atoms, 180 k-points) on 16 vCPUs (AMD EPYC), summing to 2.5 min.", "r²SCAN relaxation, 4 runs (spin-polarised): from 13 s (8 atoms, 360 k-points, 4 steps) to 2.3 min (32 atoms, 90 k-points, 8 steps) on 16 vCPUs (AMD EPYC), summing to 3.5 min.", "r²SCAN single point with band energies (8 atoms, 720 k-points, bands at 318 k-points, spin-polarised): 37 s on 16 vCPUs (AMD EPYC).", "r²SCAN single point with density of states (8 atoms, 245 k-points, 1,960-point k-mesh for the density of states, spin-polarised): 19 s on 16 vCPUs (AMD EPYC).", "r²SCAN+SOC single point with density of states (8 atoms, 245 k-points, 1,960-point k-mesh for the density of states): 34 s on 16 vCPUs (AMD EPYC).", "Together these used 2.3 vCPU-hours."]}}